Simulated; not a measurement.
{"formula": "Ag3PO4", "space_group": "P-43n", "property": "core-level binding energy in X-ray photoemission", "of": {"line": "Ag 3d5/2"}, "method": {"name": "HSE06 without the valence electrons' spin–orbit coupling, with a core electron taken out of one atom in a supercell of 32 atoms, and the valence electrons relaxed (ΔSCF)", "program": "dft", "known_error": "In our tests without moments, this calculation in HSE06 put 15 measured lines of elements past Ti too low by 0.4 to 2.8 eV, so only differences between one element's crystals should be set against measurements."}, "notes": ["The hole leaves the supercell charged. The DFT code adds 0.67 eV for its periodic images, with the electrons' permittivity of 4.1 that it gives in r²SCAN.", "Counted from the valence band's top, an energy tells as much of that top as of the atom's charge, and a spectrum that is counted from the Fermi level would lie higher.", "The energies are the calculation's own, with no measured line to set their scale. In the supercell, the DFT code's search for a lower state of the electrons was off. Satellites, vibrations and surfaces are left out.", "The remaining notes are on the crystal's structure and ground state.", "A real form can lie above another if it is made at high pressure or temperature. DFT can also misrank two forms, as r²SCAN puts rutile above anatase, and hcp Co above bcc.", "r²SCAN puts Cu's and Ag's filled d levels too high, so such a compound's gap is typically 0.8 to 1.5 eV too narrow, and can close."], "caution": "The crystal's structure or ground state is in some doubt; see the notes after the results.", "structure": {"cell": {"a": 6.019}, "sites": [["Ag", "6c", 0.25, 0.5, 0], ["P", "2a", 0, 0, 0], ["O", "8e", 0.1488, 0.1488, 0.1488]], "relaxed_in": "r²SCAN", "starting_structure": "a measured one from the Crystallography Open Database"}, "values": {"binding_energy_from_the_valence_band_top_eV": 364.52, "counted_from": "the valence band's top"}, "ground_state": {"method": "r²SCAN", "program": "dft", "energy_above_hull_meV_per_atom": 12, "magnetic_order": "none"}, "notes_on_the_results": {"notes": ["The same calculation in plain r²SCAN gives 367.49 eV. Part of that difference is the core's own, and alike in all of the element's crystals.", "The remaining notes are on the crystal's structure and ground state.", "The crystal lies 12 meV per atom above another structure of this formula, one built by analogy with a form of Ag₃VO₄, in space group C2/c."]}, "run_times": {"this_property": ["HSE06 single point (16 atoms, 32 k-points): 17 s on 16 vCPUs (AMD EPYC).", "r²SCAN DFPT permittivity and Born charges with their ground state (16 atoms, 128 k-points, 128-point k-mesh for the field's response in a reduced basis): 66 s on 16 vCPUs (AMD EPYC).", "pydefect, image-charge correction: 2 s on 4 vCPUs (AMD EPYC).", "HSE06 ΔSCF core-level binding energy from a ground state and a spin-polarised core-hole run (32 atoms, 16 k-points): 4.2 min on 16 vCPUs (AMD EPYC).", "r²SCAN single point (16 atoms, 32 k-points): 3 s on 4 vCPUs (AMD EPYC).", "r²SCAN ΔSCF core-level binding energy from a ground state and a spin-polarised core-hole run (32 atoms, 16 k-points): 20 s on 16 vCPUs (AMD EPYC).", "Together these used 94 vCPU-minutes."]}}